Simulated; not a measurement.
{"formula": "Mg6ZnGa2", "space_group": "Immm", "property": "optical response and colour of a metal", "method": {"name": "r²SCAN", "program": "dft", "known_error": "In our tests on 21 metals, its reflectance near 633 nm missed the measured one by 4 percentage points in the median, but by 19 to 28 in copper, TiN and AuAl₂, and in an earlier test by 38 in VN."}, "notes": ["The spectrum is that of independent particles, without local fields or spin–orbit coupling. The free electrons' damping isn't calculated, but taken as 0.1 eV. The transitions between bands are smeared by 0.1 eV, and their lifetimes, which would smooth peaks and dips, are left out.", "A reflectance is a flat surface's at normal incidence, and the colour is that of its mirror reflection in daylight. They and ε are means over polarisations. The film is free-standing and has that mean ε, and the sunlight is AM1.5G. The sphere is far smaller than the wavelength, and a value for a range is a mean over photon energy. The dip is the lowest clear local minimum from 390 to 750 nm, and its place is only rough.", "The lowest plasmon is taken as the first energy at which ε₁ rises through zero with an ε₂ under 2, or under 5 if that zero is sharp. The strongest peak of energy loss can lie far higher."], "values": {"unscreened_plasma_energy_of_free_electrons_eV": 5.39, "least_unscreened_plasma_energy_over_polarisations_eV": 5.1, "polarisation_of_plasmon_and_onset": "along a", "lowest_plasmon_eV": 1.9, "interband_onset_eV": null, "width_of_clear_window_above_plasmon_eV": 0.0, "reflectance_percent": {"450 nm": 71, "550 nm": 53, "633 nm": 21, "650 nm": 24}, "permittivity_at_633_nm": {"ε1": 3.7, "ε2": 4.3}, "dip_in_reflectance": {"wavelength_nm": 640, "reflectance_percent": 21}, "interband_ε2": {"0.5 eV": 81, "0.75 eV": 43, "1 eV": 24, "1.25 eV": 12, "1.5 eV": 6.4, "2 eV": 4.7, "3 eV": 12, "5 eV": 2.8}, "colour_CIELAB": {"L*": 76, "a*": -15, "b*": -20, "C*": 25}, "sunlight_absorbed_by_an_opaque_piece_percent": 30, "daylight_through_a_10_nm_film_percent": 25, "width_of_hyperbolic_range_eV": 0.0, "absorption_of_a_small_sphere_in_water_um2_per_um3": {"400 to 700 nm": 13, "700 to 1350 nm": 6.6}, "mean_interband_ε2_from_800_to_2500_nm": 28}, "structure": {"cell": {"a": 4.55, "b": 6.447, "c": 13.664}, "sites": [["Mg", "4g", 0, 0.2499, 0], ["Mg", "8l", 0, 0.2498, 0.3338], ["Zn", "2b", 0, 0.5, 0.5], ["Ga", "4j", 0.5, 0, 0.3332]], "relaxed_in": "r²SCAN", "starting_structure": "a calculated one from the Alexandria database"}, "ground_state": {"method": "r²SCAN", "program": "dft", "energy_above_hull_meV_per_atom": 87, "magnetic_order": "none"}, "notes_on_the_results": {"notes": ["The free electrons' plasma energy is 5.39 eV (5.8 along a, 5.1 along b and 5.3 along c). The plasmon is given for light polarised along a, where the crystal conducts best. With the transitions between bands, the lowest plasmon lies at 1.90 eV, where that polarisation's ε₁ rises through zero and ε₂, with the free electrons' part, is 3.6. With such a loss a zero counts only if its width is under a fifth of its energy, and this one's width is 0.16 eV, which depends on the assumed damping. By axis, the lowest plasmons are: 1.90 eV along a, 1.89 eV along b and 1.88 eV along c.", "Up to 8 eV, the mean ε₂ of the transitions between bands has a local peak of 36 at 2.4 eV. For light polarised along a, the ε₂ of the transitions between bands is already over 1 at 0.3 eV, the lowest energy that is looked at, so no onset is given. It is over 1 at the plasmon, so no clear window, in which it would stay under 1, opens there.", "At 633 nm, depending on the polarisation, it reflects 18% along a, 22% along b and 24% along c, a contrast of 6 points.", "Between 0.5 and 5 eV, a small sphere of it in water absorbs with its most prominent peak at 1.82 eV, where its cross-section for each volume is 45 μm² per μm³ and ε is −3.3 + 4.0i for the polarisation that absorbs most. By 5 eV that cross-section has risen further, to 169. The sphere's plasmon needs ε₁ near −3.5 and a small ε₂."]}, "run_times": {"this_property": ["r²SCAN single point with independent-particle optics (9 atoms, 320 k-points, 160-point k-mesh for the optics, 108 bands, k·p interpolation between the k-points): 2.5 min on 4 vCPUs (Intel Xeon)."]}}